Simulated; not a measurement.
{"formula": "LaCu3In2", "space_group": "Cmmm", "property": "optical response and colour of a metal", "method": {"name": "r²SCAN", "program": "dft", "known_error": "In our tests on 21 metals, its reflectance near 633 nm missed the measured one by 4 percentage points in the median, but by 19 to 28 in copper, TiN and AuAl₂, and in an earlier test by 38 in VN."}, "notes": ["The spectrum is that of independent particles, without local fields or spin–orbit coupling. The free electrons' damping isn't calculated, but taken as 0.1 eV. The transitions between bands are smeared by 0.1 eV, and their lifetimes, which would smooth peaks and dips, are left out.", "A reflectance is a flat surface's at normal incidence, and the colour is that of its mirror reflection in daylight. They and ε are means over polarisations. The film is free-standing and has that mean ε, and the sunlight is AM1.5G. The sphere is far smaller than the wavelength, and a value for a range is a mean over photon energy.", "r²SCAN puts the filled d bands of Cu too high, so any transitions from them begin too low, in a true metal by some tenths of an eV. r²SCAN misplaces the f levels of La, so the transitions from or to them are unreliable.", "The lowest plasmon is taken as the first energy at which ε₁ rises through zero with an ε₂ under 2, or under 5 if that zero is sharp. The strongest peak of energy loss can lie far higher. Over 8 eV ε₁ often grazes zero, so the plasmon can be many eV wide, and another zero could have counted. Its energy hasn't been tested against measurement."], "structure": {"cell": {"a": 5.826, "b": 9.167, "c": 4.327}, "sites": [["La", "2a", 0, 0, 0], ["Cu", "2c", 0.5, 0, 0.5], ["Cu", "4i", 0, 0.3587, 0], ["In", "4f", 0.25, 0.25, 0.5]], "relaxed_in": "r²SCAN", "starting_structure": "a guess, made by putting other elements into another crystal's structure, and relaxing or resizing it with learned potentials"}, "values": {"unscreened_plasma_energy_of_free_electrons_eV": 4.92, "least_unscreened_plasma_energy_over_polarisations_eV": 4.47, "polarisation_of_plasmon_and_onset": "along a", "lowest_plasmon_eV": 12.27, "interband_onset_eV": null, "reflectance_percent": {"450 nm": 50, "550 nm": 57, "633 nm": 63, "650 nm": 64}, "permittivity_at_633_nm": {"ε1": -8.6, "ε2": 19}, "interband_ε2": {"0.5 eV": 55, "0.75 eV": 38, "1 eV": 26, "1.25 eV": 25, "1.5 eV": 24, "2 eV": 17, "3 eV": 9.7, "5 eV": 7.8}, "plasmonic_quality_−ε1/ε2_at_633_nm": 0.46, "colour_CIELAB": {"L*": 80, "a*": 1, "b*": 7, "C*": 7}, "sunlight_absorbed_by_an_opaque_piece_percent": 38, "daylight_through_a_10_nm_film_percent": 28, "width_of_hyperbolic_range_eV": 0.0, "absorption_of_a_small_sphere_in_water_um2_per_um3": {"400 to 700 nm": 21, "700 to 1350 nm": 5.3}, "mean_interband_ε2_from_800_to_2500_nm": 31}, "ground_state": {"method": "r²SCAN", "program": "dft", "energy_above_hull_meV_per_atom": 28, "magnetic_order": "none"}, "notes_on_the_results": {"notes": ["The free electrons' plasma energy is 4.92 eV (5.5 along a, 4.5 along b and 4.8 along c). The plasmon is given for light polarised along a, where the crystal conducts best. That polarisation's ε₁ first rises through zero at 1.32 eV, but with an ε₂ of 19 that is too damped to count as a plasmon. The lowest zero that is sharp, or has little loss, is the plasmon at 12.27 eV.", "Up to 8 eV, the mean ε₂ of the transitions between bands has a local peak of 12 at 4.3 eV. For light polarised along a, the ε₂ of the transitions between bands is already over 1 at 0.3 eV, the lowest energy that is looked at, so no onset is given. A clear window, in which it stays under 1 just above the plasmon, is looked for only where the plasmon lies under 5 eV.", "At 633 nm, depending on the polarisation, it reflects 66% along a, 61% along b and 63% along c, a contrast of 4 points by the unrounded values.", "The absorption of a small sphere of it in water has no strong, clear peak between 0.5 and 5 eV, but rises to 68 μm² per μm³ by 5 eV. The sphere's plasmon needs ε₁ near −3.5 and a small ε₂.", "From 3.06 eV to 4.26 eV, ε₁ is negative for one polarisation and positive for another, and that is the widest of several such stretches. But to count as hyperbolic it has to be larger in size than ε₂ in both, and no such range is 0.05 eV wide. Within that stretch it comes nearest at 4.05 eV, where ε is −2.5 + 11i along a, 1.5 + 10i along b and 3.1 + 13i along c."]}, "run_times": {"this_property": ["r²SCAN single point with independent-particle optics (6 atoms, 480 k-points, 120-point k-mesh for the optics, 94 bands, k·p interpolation between the k-points): 52 s on 4 vCPUs (AMD EPYC)."]}}